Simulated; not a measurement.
{"formula": "Sc3CoCu2", "space_group": "Cmmm", "property": "Bader charges", "method": {"name": "r²SCAN, with Bader's analysis of the density", "program": "our DFT code", "known_error": "In our tests on over 100 crystals, our DFT code's and VASP's mean charges of an element differed by 0.01 e in the median, and by about 0.3 e at most, in perchlorates, where our DFT code's match a calculation with all the electrons."}, "notes": ["A Bader charge is not an oxidation state: in a salt it's usually smaller, and in an alloy it also counts how the atoms share the space.", "Our own script averages the atoms' charges, and gives any maximum of the density on a bond between two like atoms of a non-metal or metalloid to those atoms.", "Electrons between the atoms, as in an electride, count as an atom's unless the density has a maximum there.", "The remaining notes are on the crystal's structure and ground state.", "r²SCAN puts the magnetic metals Cr, Fe and Co too low in energy beside many of their compounds, so one that has been made can seem unstable, most of all where that element is among its competing phases.", "r²SCAN can give a metal moments that are too large, or that the real one lacks, and can choose the wrong order."], "structure": {"cell": {"a": 4.551, "b": 13.616, "c": 3.2}, "sites": [["Sc", "2a", 0, 0, 0], ["Sc", "4i", 0, 0.3382, 0], ["Co", "2c", 0.5, 0, 0.5], ["Cu", "4j", 0, 0.164, 0.5]], "relaxed_in": "r²SCAN", "starting_structure": "a calculated one from the Alexandria database"}, "values": {"mean_charges_e": {"Sc": 1.47, "Co": -1.54, "Cu": -1.43}, "mean_basin_volumes_Å3": {"Sc": 11.3, "Co": 21.6, "Cu": 21.8}}, "ground_state": {"method": "r²SCAN", "program": "our DFT code", "energy_above_hull_meV_per_atom": 11, "magnetic_order": "antiferromagnetic"}, "notes_on_the_results": {"notes": ["The remaining notes are on the crystal's structure and ground state.", "The crystal lies 11 meV per atom above another structure of this formula, one from OQMD in space group P4/mmm."]}, "run_times": {"this_property": ["Our DFT code, r²SCAN single point with Bader charges (12 atoms, 432 k-points, spin-polarised): 29 s on 16 vCPUs (AMD EPYC)."]}}